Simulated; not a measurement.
{"formula": "KNa2SbBr6", "space_group": "R3", "property": "band gap", "method": {"name": "HSE06, without phonons or spin–orbit coupling, but for the values that name the coupling", "program": "dft", "known_error": "In our tests on 31 oxides and halides of Zn, Cd, Ga, In, Ge, Sn or Sb, HSE06's gap was nearly always narrower than the measured one, by 0.55 eV on average."}, "notes": ["HSE06's band edges were sought on its k-mesh, at points where the ground state's bands lie at or near their edges, and where its own levels pointed to a narrower gap. So a place that symmetry doesn't fix is usually taken from those bands, and is only rough.", "The change that spin–orbit coupling makes to the gap is from HSE06 made self-consistent with it.", "Coordinates of k are in the reciprocal axes of the conventional cell."], "structure": {"cell": {"a": 7.455, "c": 20.129}, "sites": [["K", "3a", 0, 0, 0], ["Na", "3a", 0, 0, 0.1941], ["Na", "3a", 0, 0, 0.7127], ["Sb", "3a", 0, 0, 0.5194], ["Br", "9b", 0.01, 0.332, 0.1119], ["Br", "9b", 0.0708, 0.715, 0.273]], "relaxed_in": "r²SCAN+rVV10", "starting_structure": "a calculated one from the Alexandria database"}, "values": {"band_gap_eV": 3.99, "gap_type": "indirect, but nearly direct", "valence_top_at": "near k = (0.34, −0.32, 0.04)", "conduction_bottom_at": "zone-boundary point k = (0, 0, 1.5)", "least_direct_gap_eV": 4.02, "least_direct_gap_at": "near k = (0.39, −0.2, 0.28)", "band_gap_with_spin_orbit_eV": 3.68, "gap_type_with_spin_orbit": "direct, or nearly so", "least_direct_gap_with_spin_orbit_eV": 3.68}, "ground_state": {"method": "r²SCAN+rVV10", "program": "dft", "energy_above_hull_meV_per_atom": 35, "band_gap_eV": 3.5, "band_gap_with_spin_orbit_eV": 3.19, "magnetic_order": "none"}, "run_times": {"this_property": ["HSE06 single point with band energies, 2 runs (10 atoms, 16 k-points, bands at 5 k-points): 24 s each on 16 vCPUs (Intel Xeon).", "HSE06+SOC single point with band energies (10 atoms, 16 k-points, bands at 5 k-points): 2.3 min on 16 vCPUs (Intel Xeon).", "Together these used 50 vCPU-minutes."]}}